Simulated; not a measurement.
{"formula": "Ba2In5P5", "space_group": "Pnma", "property": "point defect", "of": {"defect": "S on P's site", "site": ["P", "4c", 0.3849, 0.25, 0.5116]}, "method": {"name": "r²SCAN+rVV10 supercell at one k-point, searched from several starting structures in PBEsol, corrected for its size, and set against HSE06's band edges", "program": "VASP 6.6.1, with our DFT code for the band edges and the permittivity, and pydefect 0.10.1 for the correction"}, "notes": ["Only the nearest neighbours are listed, so longer bonds may be left out."], "caution": "The crystal's structure or ground state is in some doubt; see the notes after the results.", "structure": {"cell": {"a": 17.316, "b": 4.17, "c": 17.519}, "sites": [["Ba", "4c", 0.0196, 0.25, 0.1216], ["Ba", "4c", 0.0415, 0.25, 0.63], ["In", "4c", 0.1576, 0.25, 0.3102], ["In", "4c", 0.1717, 0.25, 0.9412], ["In", "4c", 0.2897, 0.25, 0.6258], ["In", "4c", 0.3134, 0.25, 0.2767], ["In", "4c", 0.3298, 0.25, 0.9725], ["P", "4c", 0.084, 0.25, 0.4412], ["P", "4c", 0.1046, 0.25, 0.8088], ["P", "4c", 0.3025, 0.25, 0.1249], ["P", "4c", 0.3849, 0.25, 0.5116], ["P", "4c", 0.3917, 0.25, 0.7353]], "relaxed_in": "r²SCAN+rVV10", "starting_structure": "a measured one from the Crystallography Open Database"}, "values": {"host_band_gap_eV": 0.86, "stable_charges": [1, 0], "transition_levels": [{"charges": "+1/0", "above_valence_band_eV": 0.84, "below_conduction_band_eV": 0.02, "kind": "shallow donor"}], "formation_energy_with_fermi_level_at_valence_band_top_eV": {"+1": 0.66, "0": 1.5, "-1": 2.52}, "formation_energy_with_fermi_level_in_mid_gap_eV": 1.09, "growth_for_these_energies": {"favours_the_defect": "most", "chemical_potentials_from_elements_at_0_K_eV": {"S": -2.44, "P": -0.68}, "in_equilibrium_with": ["solid InP from the Materials Project", "solid BaIn₄ from the Materials Project", "solid BaS from the Materials Project"]}}, "ground_state": {"method": "r²SCAN+rVV10", "program": "our DFT code", "energy_above_hull_meV_per_atom": 0, "magnetic_order": "none"}, "notes_on_the_results": {"notes": ["Charges from +1 to −1 were calculated, in a supercell of 144 atoms whose images lie 12.5 Å apart. There, at one mean-value k-point, away from Γ, VASP relaxed 13 defect structures with PBEsol, and then, with r²SCAN+rVV10, the best at each charge that the defect held. A relaxation stops, often at its first step in the second functional, once it is predicted to gain under 4 meV more in the first or 8 meV in the second, and that gain is counted. One that runs out of steps may have up to 50 meV left. The size correction (after Kumagai and Oba) uses a static permittivity of 18 to 22 by axis. Of three sites it is on the one that is lowest at a charge of +1, by 0.23 and 0.46 eV in PBEsol. Its other charges were started only there, and on another site its levels may differ. Of the five sites that P has, only three were calculated.", "Aligned by the mean electrostatic potential, HSE06's valence-band top lies 0.15 eV below r²SCAN+rVV10's, and its conduction-band bottom 0.14 eV above r²SCAN+rVV10's, whose gap is 0.57 eV with the supercell's settings. Unless it is said below, a deep level stays put while those edges move, so its depth changes by that edge's shift.", "The level (+1/0) is shallow: no deeper state of its electron was found by a search that began in PBEsol, and a hydrogen-like model with a calculated band mass of 0.47 free-electron masses binds it by roughly 0.016 eV. No negative state was found to be stable in the gap (though the crossing (+1/−1) lies only 0.07 eV inside the conduction band).", "At a charge of +1, it has 3 In at 2.65 to 2.72 Å, where P had 3 In at 2.61 Å.", "At a charge of −1 it or the atoms near it can rearrange, but the best such structure that was found misses being stable by 0.16 eV where it comes nearest: it has 3 In at 2.61 to 3.02 Å and 2 Ba at 3.01 to 3.15 Å, where P had 3 In at 2.61 Å and 1 Ba at 3.29 Å, and lies 0.6 Å off the site.", "At a charge of −1 the extra electrons spread widely from each of the search's usual starting structures that settled in PBEsol, whose conduction band lies too low. So four distorted starting structures were relaxed again at a k-point where that band lies 0.29 eV higher. The lowest structure that kept those electrons localised was relaxed in r²SCAN+rVV10 at the usual k-point, and kept them there too.", "The remaining notes are on the crystal's structure and ground state.", "At its size, the gap in r²SCAN+rVV10 is typically 20 to 40% too narrow, by our tests, and can be under half the real one."], "on_the_method": {"known_error": "Twenty donors' levels were 0.15 eV from measured ones on average, but the seven deeper than 0.1 eV were 0.4 off and the worst 1.4; formation energies were 0.5 eV off for Schottky and Frenkel pairs, nearly all in halides, and a like calculation of neutral oxygen vacancies was 0.8 eV off."}}, "run_times": {"this_property": ["Our DFT code, r²SCAN single point (48 atoms, 8 k-points): 37 s on 4 vCPUs (AMD EPYC).", "Our DFT code, r²SCAN single point (48 atoms, 40 k-points): 25 s on 16 vCPUs (AMD EPYC).", "Our DFT code, r²SCAN single point with band energies, 2 runs (48 atoms, 24 k-points): 30 s (bands at 5 k-points) and 77 s (bands at 68 k-points) on 16 vCPUs (AMD EPYC).", "Our DFT code, HSE06 single point with band energies (48 atoms, 5 k-points, bands at 1 k-point): 4.8 min on 32 vCPUs (AMD EPYC).", "Our DFT code, r²SCAN single point with band energies (48 atoms, 24 k-points, bands at 4 k-points): 43 s on 4 vCPUs (Intel Xeon 6975P-C).", "Our DFT code, r²SCAN DFPT Γ-point phonons, permittivity and Born charges with their ground state (48 atoms, 40 k-points, further k-points of its own for the field's response): 27 min on 16 vCPUs (AMD EPYC).", "pydefect, finite-size charge corrections, 16 runs: 2 to 5 s each on 4 vCPUs, summing to 51 s.", "Its runs, timed or not, include those on the perfect crystal, and any on an element, but not those behind its hull of competing phases."]}}